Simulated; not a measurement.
{"molecule": "InCl2(OSiMe3)", "what": "The cross section and rate for the ionisation of dichloro(trimethylsiloxo)indium by electrons, with its polarisability, in the gas", "formula": "C3H9Cl2InOSi", "ligands": {"OSiMe3": "trimethylsiloxo"}, "about": "Each species is calculated as one molecule in vacuum, in its lowest form found. Molecules are chosen to fill series, and some have never been made.", "series": ["The ions of MCl2(OSiMe3), in the gas", "The ions of In(OSiMe3)X2, in the gas", "The ions of InCl2X, in the gas"], "method": {"structure": "The lowest form found of the neutral, a singlet, from starts that the learned potential OrbMol-v2 proposed. It was relaxed in ωB97X-D3(BJ), in PySCF.", "cross_section": "The binary-encounter-Bethe (BEB) model of Kim and Rudd (Phys. Rev. A 50, 3954), a formula with no fitted constant, on the binding and kinetic energies of Hartree–Fock orbitals from PySCF 2.15.1. Those are in def2-TZVP. The level with the largest share (94%) of the orbital that ωB97X-D3(BJ)'s ion lacks is moved to ωB97M-V's vertical ionisation energy, as is any that lies above that, and the others keep Hartree–Fock's energies, which are often too deep. The rates depend strongly on those levels, so they're rougher than the peak. It's the total over all the ions that a collision gives, but leaves out excitation followed by autoionisation. Orbitals of like energies are listed together. Atoms beyond Ne have that basis uncontracted, and SBKJC core potentials, after Huo and Kim (Chem. Phys. Lett. 319, 576). Ionisation from those cores is left out.", "on_G₀W₀'s_levels": "The same sum, on ωB97X-D3(BJ)'s orbitals in that basis, with their binding energies from PySCF's G₀W₀ (density-fitted, by analytic continuation), and with no level moved. Each estimates a band of the photoelectron spectrum, without spin–orbit coupling, though beyond about 20 eV a real band often breaks up into satellites. Levels that DFT puts deeper than 40 eV only keep DFT's energies, and are marked so. A level's make-up is Löwdin's, in the free atoms' orbitals.", "dipole_and_polarisability": "ωB97M-V without its VV10 term, in PySCF, with all electrons in x2c-TZVPPall and diffuse functions. The polarisability is the electronic part alone, from the dipole in small static fields."}, "checks_against_measurements": ["On 13 measured peak cross sections of main-group molecules (etchants, CO2 and halides of Si, Ga, Ge and Sn), BEB on Hartree–Fock's levels is off by a mean of 1.54 Å² (20.6%), and it misses the limits that were set beforehand (20% in values, 50% in their differences, and 85% of those with the right sign). Its mean signed error is -9.8%, and its largest is 3.71 Å². Its differences between related molecules are 38% off, and 10 of the 11 that are clearly not zero have the right sign. On those 13, BEB on G₀W₀'s levels is off by 22.7%, and misses the limits too. On 7 more (alcohols, oxides of nitrogen and C2H2), which are too few to judge, the two are off by 12.5% and 20.6%, or 16.1% and 19.5% with a rough value for SiMe4.", "The rates, and the cross sections away from the peak, aren't checked.", "On 240 measured photoelectron bands up to 20 eV, of 50 small closed-shell molecules with no metal (matched in order), G₀W₀ is off by a mean of 0.24 eV (1.6%) and at most 1.0 eV, which passes the limit of 3% that was set beforehand. On 58 measured first bands of closed shells, many with heavy atoms, G₀W₀ is off by a mean of 0.15 eV (1.3%) and at most 0.5 eV, which passes the limit of 3% that was set beforehand. Radicals' aren't checked.", "On 16 measured polarisabilities (of hydrides, halides, three metallocenes and OsO4), ωB97M-V is off by a mean of 0.31 Å³ (3.6%), which passes the limit of 6% that was set beforehand, as do its trends. It had no case like this one, so this counts as unchecked."], "vertical_ionisation_energy_eV": {"ωB97M-V": 10.18, "PBE0-D3(BJ)": 9.87, "r²SCAN-D4": 9.6, "B2GP-PLYP-D3(BJ)": 10.26}, "Hartree–Fock_orbitals_[binding_eV,kinetic_eV,electrons]": [[11.5, 35.1, 4, "moved to the ionisation energy"], [12.7, 25.5, 6], [13.0, 23.7, 2], [13.3, 33.0, 2], [13.9, 43.2, 2], [14.1, 35.2, 4], [14.5, 26.5, 2], [14.9, 26.8, 4], [15.4, 24.2, 2], [15.6, 26.5, 4], [16.2, 30.2, 2], [18.1, 38.2, 2], [25.2, 33.0, 4], [26.3, 30.8, 2], [28.4, 59.5, 4], [29.7, 120.7, 6], [30.7, 77.4, 4], [35.4, 73.1, 2], [99.2, 89.6, 6], [146.4, 59.6, 2], [304.8, 435.9, 6], [559.0, 794.5, 2]], "BEB_cross_section_Å²": {"12 eV": 0.442, "15 eV": 2.2, "20 eV": 7.39, "30 eV": 14.5, "50 eV": 20.7, "70 eV": 22.2, "100 eV": 21.7, "200 eV": 17.4, "500 eV": 10.4, "1000 eV": 6.32}, "its_peak": {"eV": 76, "Å²": 22.2}, "BEB_rate_coefficient_for_Maxwellian_electrons_m³_per_s": {"kT = 2 eV": {"value": 3.5e-16, "with_the_methods'_highest_and_lowest_ionisation_energies": [3.4e-16, 4.4e-16]}, "kT = 3 eV": {"value": 3.4e-15, "with_the_methods'_highest_and_lowest_ionisation_energies": [3.3e-15, 3.8e-15]}, "kT = 5 eV": {"value": 2.5e-14, "with_the_methods'_highest_and_lowest_ionisation_energies": [2.5e-14, 2.7e-14]}, "kT = 10 eV": {"value": 1.4e-13, "with_the_methods'_highest_and_lowest_ionisation_energies": [1.4e-13, 1.5e-13]}}, "on_G₀W₀'s_levels": {"G₀W₀_levels_[binding_eV,kinetic_eV,electrons,make-up]": [[10.6, 39.0, 4, "54% C 2p, 22% O 2p"], [11.9, 26.5, 6, "92% Cl 3p"], [12.1, 28.9, 2, "68% Cl 3p"], [12.2, 41.7, 2, "39% O 2p, 32% Cl 3p"], [12.5, 38.5, 2, "40% O 2p, 20% Cl 3p"], [13.1, 32.9, 4, "40% Cl 3p, 20% C 2p"], [13.7, 27.2, 2, "58% C 2p, 39% H 1s"], [14.1, 27.3, 4, "52% C 2p, 32% H 1s"], [14.6, 25.2, 6, "51% C 2p, 28% H 1s"], [15.0, 27.5, 2, "27% Cl 3p, 24% C 2p"], [16.5, 36.5, 2, "39% O 2p, 20% C 2p"], [22.2, 33.8, 4, "51% C 2s, 37% H 1s"], [23.0, 32.5, 2, "48% C 2s, 32% H 1s"], [24.4, 74.5, 4, "52% In 4d, 41% Cl 3s"], [25.9, 116.5, 4, "92% In 4d"], [26.2, 121.1, 2, "100% In 4d"], [26.4, 61.4, 4, "48% In 4d, 45% Cl 3s"], [29.8, 73.9, 2, "71% O 2s"], [86.8, 89.8, 6, "100% In 4p", "DFT's"], [129.9, 60.4, 2, "99% In 4s", "DFT's"], [278.9, 435.5, 6, "99% C 1s", "DFT's"], [522.7, 793.9, 2, "100% O 1s", "DFT's"]], "BEB_cross_section_Å²": {"12 eV": 0.317, "15 eV": 2.97, "20 eV": 8.85, "30 eV": 16.8, "50 eV": 23.3, "70 eV": 24.7, "100 eV": 24.0, "200 eV": 19.2, "500 eV": 11.3, "1000 eV": 6.9}, "its_peak": {"eV": 74, "Å²": 24.7}, "BEB_rate_coefficient_for_Maxwellian_electrons_m³_per_s": {"kT = 2 eV": 4.1e-16, "kT = 3 eV": 4.1e-15, "kT = 5 eV": 3e-14, "kT = 10 eV": 1.7e-13}, "agreement": "Its first level, at 10.58 eV, is 4% above ωB97M-V's vertical ionisation energy. Its peak is 11% above that on Hartree–Fock's levels, and its rate at kT = 3 eV is 20% above theirs."}, "in_ωB97M-V": {"dipole_moment_D": 1.58, "mean_polarisability_Å³": 18.7}, "atoms_in_ωB97X-D3(BJ)_Å": "In 0.000 0.000 0.000; Cl 0.473 -0.015 2.248; Cl -2.165 0.284 -0.677; C 3.135 -2.117 -0.011; Si 3.005 -0.533 -0.996; C 3.873 -0.698 -2.637; C 3.722 0.878 -0.001; O 1.408 -0.223 -1.316; H 2.691 -2.964 -0.559; H 4.189 -2.367 0.196; H 2.623 -2.026 0.961; H 3.438 -1.518 -3.230; H 3.781 0.230 -3.224; H 4.945 -0.908 -2.496; H 3.632 1.833 -0.544; H 3.211 0.982 0.970; H 4.792 0.708 0.206", "run_times": ["ωB97X-D3(BJ) relaxations of a neutral species, with its vibrations, and its single points in four functionals and with spin–orbit coupling, and its ions at that structure, its Hartree–Fock orbitals and its dipole in small fields, in PySCF (17 atoms): 1,126 s on 8 vCPUs (AMD EPYC).", "ωB97X-D3(BJ) single points of a neutral and its cation, with the neutral's Hartree–Fock orbitals and G0W0 levels, in PySCF (17 atoms): 253 s on 8 vCPUs (Intel Xeon)."]}